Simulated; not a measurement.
{"formula": "K2HgSnSe4", "space_group": "I-42m", "property": "second-order optical susceptibility", "method": {"name": "r²SCAN perturbation theory to third order, for the electrons at low frequency with the ions held, on the structure from r²SCAN+rVV10", "program": "The DFT code, with our own scripts for the figures over directions", "known_error": "In our tests on 17 crystals with gaps over 1.5 eV in r²SCAN, a main entry was typically 15% from the one measured with infrared light and at worst 3 times it, in NaNO₂, and small entries were far rougher."}, "notes": ["The response has local fields but no excitons, and keeps r²SCAN's own gap, which is about 2.0 eV on its k-mesh, though a mesh can miss the band edges.", "d is half of χ⁽²⁾, in Voigt's notation with x, y and z along a, b and c. Symmetry, and Kleinman's at low frequency, gives the entries that aren't listed, and all change sign in the inverted crystal.", "A powder's d is Kurtz and Perry's root mean square over orientations, which ignores phase matching. The largest d is a size, without its sign.", "The tests that give the known error had no compound of Hg.", "The values leave out spin–orbit coupling.", "The remaining notes are on the crystal's structure and ground state.", "The gap in r²SCAN+rVV10 is typically 20 to 30% too narrow, by our tests."], "values": {"powder_d_pm_per_V": 14.4, "largest_d_with_pump_and_harmonic_polarised_alike_pm_per_V": 19.7, "light_polarised_for_that_d": "at θ = 55° from z and φ = 45° from x", "d_pm_per_V": {"d14": -17.0}, "refractive_indices_for_light_polarised": {"across c": 2.268, "along c": 2.748}, "miller_ratio_pm_per_V": 0.119}, "structure": {"cell": {"a": 8.007, "c": 6.994}, "sites": [["K", "4c", 0, 0.5, 0], ["Hg", "2a", 0, 0, 0], ["Sn", "2b", 0, 0, 0.5], ["Se", "8i", 0.1743, 0.1743, 0.2685]], "relaxed_in": "r²SCAN+rVV10", "starting_structure": "a measured one from the Crystallography Open Database"}, "ground_state": {"method": "r²SCAN+rVV10", "program": "dft", "energy_above_hull_meV_per_atom": 0, "magnetic_order": "none"}, "notes_on_the_results": {"notes": ["Miller's ratio is the powder's d over the cube of the mean linear susceptibility. The run bounds its own numerical error at 0.01 pm/V in an entry of d."]}, "run_times": {"this_property": ["r²SCAN DFPT Raman tensors and χ⁽²⁾ with their ground state (8 atoms, 4×4×4 k-mesh, further k-points of its own for the field's response): 1.8 min on 16 vCPUs (AMD EPYC)."]}}